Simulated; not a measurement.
{"formula": "MgRuSbO6", "space_group": "P4_2nm", "property": "magnetocrystalline anisotropy and orbital moments", "method": {"name": "r²SCAN with spin–orbit coupling, in the projected form, by second variation, without the spins' canting", "program": "dft", "known_error": "On insulators with first-row d³ or high-spin d⁵ ions in our tests, it missed the measured anisotropy by up to 0.35 meV per magnetic atom. On eight of those in the DFT code, second variation missed by up to 0.13 meV, which was half of that crystal's measured value, and gave the wrong sign for one with a tiny anisotropy. r²SCAN has no unique form for spins that can tilt. On 60 random magnets with small cells, in the DFT code but with older PAW data and coarser k-meshes, the spin–orbit part in its multicollinear form, which we trust less, differed from the projected form's by a median of 21%, and had the other sign for 6."}, "notes": ["With 4d and 5d ions we have set three insulators against measurements, whose sizes are uncertain by a factor of two or three. For SrRu₂O₆ and NaOsO₃ r²SCAN gave the measured easy axis, but a smaller size, by up to about five times, or fifteen with canting left out. For (NH₄)₂ReF₆, with rubidium standing in for its ammonium, it gave about twice the size that a powder's susceptibility suggests, and the other sign.", "The anisotropy is for 0 K, and includes the dipolar energy. We haven't tested the orbital moments against measurements.", "An element's sites are numbered as they come in the structure.", "The remaining notes are on the crystal's structure and ground state.", "The magnetic orders were compared without spin–orbit coupling, which is strong on Ru, and can change which is lowest.", "r²SCAN can choose the wrong magnetic order, or give one to a crystal that really has none."], "caution": "The crystal's structure or ground state is in some doubt; see the notes after the results.", "structure": {"cell": {"a": 4.647, "c": 9.152}, "sites": [["Mg", "2a", 0, 0, 0], ["Ru", "2a", 0, 0, 0.3308], ["Sb", "2a", 0, 0, 0.6684], ["O", "4c", 0.1878, 0.1878, 0.4971], ["O", "4c", 0.1969, 0.1969, 0.1738], ["O", "4c", 0.2012, 0.2012, 0.8288]], "relaxed_in": "r²SCAN", "starting_structure": "a calculated one from the Alexandria database"}, "values": {"anisotropy_constant_MJ_per_m3": -1.98, "anisotropy_energy_meV_per_magnetic_atom": -1.2, "easy_plane_at_right_angles_to": "c", "direction_is_clear_of_the_known_error": true, "orbital_moments_μB": {"spins along c": {"Ru": -0.013, "O1": 0.003, "O2": 0.001, "O3": 0.007}, "spins along a": {"Ru": -0.017, "O1": 0.004, "O2": 0.005, "O3": 0.001}}}, "ground_state": {"method": "r²SCAN", "program": "dft", "energy_above_hull_meV_per_atom": 40, "magnetic_order": "antiferromagnetic"}, "notes_on_the_results": {"notes": ["In the calculated order, spins are opposed in all of the Ru–Ru pairs at 4.65 Å and in half at 5.63 Å. The real crystal's pattern can be another.", "Spin–orbit coupling is added to the collinear state by second variation. In r²SCAN the spin moments within atomic spheres are Ru ±1.56, O1 ±0.09, O2 ±0.13, O3 ±0.08 μB. Without spin–orbit coupling, and on a rough k-mesh, the gap is about 0.6 eV.", "The spins lie in the plane at right angles to c. Along c they cost 1.22 meV per magnetic atom more, so K = −1.98 MJ/m³.", "In meV per magnetic atom, the energy along a less that along c is made of −1.23 from spin–orbit coupling in second variation and +0.01 from the dipolar fields between the atoms (without a sample's shape). Half the change in each element's spin–orbit energy is Mg +0.00, Ru −1.23, Sb +0.01, O −0.03. That splits what two elements cause together equally between them, and would add up to the first part if second order were exact.", "Orbital moments are means over a site's atoms, projected on orthogonalised (Löwdin) atomic orbitals, in second variation, and positive where parallel to the atom's spin.", "The dipolar part is summed over the spin density of the run without spin–orbit coupling. It leaves out each atom's field on itself, taking an atom to be all the points that lie nearest to it.", "In its projected form, r²SCAN sees the spin density only along the direction that is being tested, so a tilt of the spins away from that direction has no exchange field. Symmetry lets the spins cant when they lie along some of these directions. The projected form leaves out the energy of that canting, which can exceed the whole anisotropy, and reverse its sign. Second variation in the multicollinear form, which includes canting but can also give an ion a false anisotropy, above all one of spin ½, would make the whole energy along a less that along c −2.38 meV per magnetic atom, in place of −1.22.", "The finest k-mesh has 256 points, with a smearing of 0.05 eV. The directions are compared by their free energies at that smearing. The PAW data and the cutoff, of 594 eV, are the defaults of the DFT code.", "The remaining notes are on the crystal's structure and ground state.", "Without a U, the gap in r²SCAN of a compound with moments on an open d shell can be several times too narrow."]}, "run_times": {"this_property": ["r²SCAN single point (36 atoms, 32 k-points, spin-polarised): 24 s on 8 vCPUs (Intel Xeon).", "NumPy and SciPy, dipolar sum over the spin density: 19 s on 8 vCPUs (Intel Xeon).", "r²SCAN single point with force-theorem magnetic anisotropy, continued from the converged state, 3 runs (36 atoms, 32 k-points, spin-polarised): from 72 s to 4.1 min (256-point k-mesh for the non-self-consistent bands) on 8 vCPUs (Intel Xeon), summing to 8.9 min.", "Together these used 77 vCPU-minutes."]}}